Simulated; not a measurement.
{"formula": "ScTiS3", "space_group": "C2/m", "property": "plasma frequency and Fermi velocity", "method": {"name": "r²SCAN", "program": "The DFT code and BoltzTraP2 26.3.1", "known_error": "In our tests on 28 metals, its plasma frequencies missed the measured ones by 13% in the median and were mostly too high, most of all in the magnets Fe and FeSn, at 1.7 and 2.6 times the measured."}, "notes": ["BoltzTraP2 interpolated the bands from 455 irreducible k-points. The sums over the Fermi surface are at 300 K, without spin–orbit coupling. The plasma frequency is Drude's, unscreened. All electrons are taken to have one mean free path λ, which isn't calculated. Correlations that make electrons heavier are left out.", "These are the figures of the magnetic order that is given, and can change much with that order.", "The remaining notes are on the crystal's structure and ground state.", "Without a U, r²SCAN can turn an insulating sulfide or selenide with moments into a metal, as r²SCAN did GaV₄S₈ in our tests, though most such metals had no gap in HSE06 either.", "r²SCAN can give a metal moments that are too large, or that the real one lacks, and can choose the wrong order."], "caution": "Some of these results are doubtful; see the notes after them.", "structure": {"cell": {"a": 6.161, "b": 10.901, "c": 6.162, "beta": 108.99}, "sites": [["Sc", "4g", 0, 0.1638, 0], ["Ti", "4h", 0, 0.3449, 0.5], ["S", "4i", 0.2615, 0, 0.2535], ["S", "8j", 0.2447, 0.1761, 0.7372]], "relaxed_in": "r²SCAN", "starting_structure": "a calculated one from the Alexandria database"}, "values": {"plasma_frequency_eV": 1.21, "rms_fermi_velocity_1e5_m_per_s": 1.96, "resistivity_times_mean_free_path_1e-16_ohm_m2": 70.0, "lowest_plasma_frequency_eV": 0.71, "highest_plasma_frequency_eV": 1.4, "resistivity_times_mean_free_path_along_best_axis_1e-16_ohm_m2": 52.5, "resistivity_times_mean_free_path_along_worst_axis_1e-16_ohm_m2": 200}, "ground_state": {"method": "r²SCAN", "program": "dft", "energy_above_hull_meV_per_atom": 70, "magnetic_order": "antiferromagnetic"}, "notes_on_the_results": {"notes": ["The plasma frequency is 1.40 eV at 5° from a, 1.38 along b and 0.71 at 5° from the normal to the ab plane, with a root mean square of 1.21. On their own k-mesh, these sums have 0.29 states per eV and atom at the Fermi level.", "The resistivity times λ is 52.5 × 10⁻¹⁶ Ω m² at 4° from a, 53.1 along b and 200 at 4° from the normal to the ab plane, with a harmonic mean of 70.0.", "In this method it has few carriers, whose number rests on a slight overlap of the bands, so these figures are only rough."]}, "run_times": {"this_property": ["r²SCAN single point with band energies, 5 runs (20 atoms, 256 k-points, spin-polarised): from 51 s (bands at 72 k-points) to 1.9 min (bands at 320 k-points) on 16 vCPUs (AMD EPYC), summing to 6.8 min.", "BoltzTraP2, band interpolation and Boltzmann transport, 3 runs (20 atoms, 14 bands): from 3 s (72 irreducible k-points) to 4 s (455 irreducible k-points) on 4 vCPUs (AMD EPYC), summing to 11 s.", "Together these used 1.8 vCPU-hours."]}}